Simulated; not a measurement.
{"formula": "BaSrGa4", "space_group": "P6/mmm", "property": "electric field gradients and quadrupole couplings", "method": {"name": "r²SCAN", "program": "dft", "known_error": "In our tests on 74 crystals, 83 quadrupole couplings of various elements lay typically 10% from the measured ones, and within 25% four times in five, though small ones can be far off."}, "notes": ["The gradients are for atoms at rest. Vzz is the tensor's principal value of largest size. A coupling is the size of eQVzz/h, for the isotope's tabulated quadrupole moment Q (Stone, IAEA, INDC(NDS)-0833, 2021)."], "caution": "Some of these results are doubtful; see the notes after them.", "values": {"sites": {"Ba": {"Vzz_1e21_V_per_m2": -5.24, "asymmetry": 0.0, "isotope": "137Ba", "quadrupole_coupling_size_MHz": 29.9, "highest_NQR_line_MHz": 15.0}, "Sr": {"Vzz_1e21_V_per_m2": -0.89, "asymmetry": 0.0, "isotope": "87Sr", "quadrupole_coupling_size_MHz": 6.54, "highest_NQR_line_MHz": 1.09}, "Ga": {"Vzz_1e21_V_per_m2": 3.62, "asymmetry": 0.0, "Vzz_axis": "along c", "isotope": "69Ga", "quadrupole_coupling_size_MHz": 15.0, "highest_NQR_line_MHz": 7.49}}}, "structure": {"cell": {"a": 4.357, "c": 9.943}, "sites": [["Ba", "1a", 0, 0, 0], ["Sr", "1b", 0, 0, 0.5], ["Ga", "4h", "1/3", "2/3", 0.26]], "relaxed_in": "r²SCAN", "starting_structure": "a calculated one from the Materials Project"}, "ground_state": {"method": "r²SCAN", "program": "dft", "energy_above_hull_meV_per_atom": 2, "magnetic_order": "none"}, "notes_on_the_results": {"notes": ["By Löwdin's projections, Ga's p orbital along the axis of Vzz holds 0.79 electrons, and the two across it 0.75 each on average. These counts move charge from anions to cations, so they compare only between sites with like neighbours, and to about 0.03 electron. In our tests an imbalance of under 0.2 electron followed the gradient poorly.", "At Ba and Sr, a coarser mesh of k-points may change the gradient by up to a quarter, or by 0.04 × 10²¹ V/m² where it is small."]}, "run_times": {"this_property": ["r²SCAN single point with electric field gradients (6 atoms, 3,249 k-points): 10 s on 16 vCPUs (AMD EPYC).", "r²SCAN single point with electric field gradients (6 atoms, 1,575 k-points): 14 s on 4 vCPUs (AMD EPYC).", "r²SCAN single point (6 atoms, 720 k-points): 13 s on 4 vCPUs (AMD EPYC).", "Together these used 4.5 vCPU-minutes."]}}